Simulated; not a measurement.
{"formula": "C8H12N2O4S2Zn", "space_group": "P2_1", "property": "electric field gradients and quadrupole couplings", "method": {"name": "r²SCAN+rVV10", "program": "dft", "known_error": "In our tests on 74 crystals, 83 quadrupole couplings of various elements lay typically 10% from the measured ones, and within 25% four times in five, though small ones can be far off."}, "notes": ["The gradients are for atoms at rest. Vzz is the tensor's principal value of largest size. A coupling is the size of eQVzz/h, for the isotope's tabulated quadrupole moment Q (Stone, IAEA, INDC(NDS)-0833, 2021). A site's number counts its element's sites in the structure's order.", "Our tests had no ²H, and no ¹⁴N in a molecule. Where water or a CH₃, NH₃ or NH₄ group turns, a measured coupling is an average, and can be far smaller.", "The remaining notes are on the crystal's structure and ground state.", "The gap in r²SCAN+rVV10 is typically 20 to 30% too narrow, by our tests."], "caution": "Some of these results are doubtful; see the notes after them.", "structure": {"cell": {"a": 9.553, "b": 5.609, "c": 10.261, "beta": 93.64}, "sites": [["N", "2a", 0.1529, 0, 0.1881], ["N", "2a", 0.1657, 0.2466, 0.7243], ["H", "2a", 0.0917, 0.1445, 0.1633], ["H", "2a", 0.1365, 0.9768, 0.9835], ["H", "2a", 0.1741, 0.9395, 0.6111], ["H", "2a", 0.185, 0.2966, 0.8196], ["H", "2a", 0.2025, 0.8915, 0.7833], ["H", "2a", 0.2648, 0.5722, 0.7037], ["H", "2a", 0.2593, 0.2596, 0.3045], ["H", "2a", 0.3208, 0.9597, 0.3303], ["H", "2a", 0.3515, 0.2677, 0.4856], ["H", "2a", 0.3737, 0.8682, 0.9561], ["H", "2a", 0.3905, 0.7101, 0.1058], ["H", "2a", 0.455, 0.439, 0.5988], ["Zn", "2a", 0.0501, 0.7668, 0.3032], ["C", "2a", 0.1273, 0.6207, 0.0545], ["C", "2a", 0.1305, 0.5201, 0.5346], ["C", "2a", 0.1848, 0.8758, 0.0652], ["C", "2a", 0.2224, 0.0096, 0.7022], ["C", "2a", 0.2344, 0.4212, 0.641], ["C", "2a", 0.2817, 0.0907, 0.2578], ["C", "2a", 0.3444, 0.8674, 0.0568], ["C", "2a", 0.3679, 0.3139, 0.5882], ["O", "2a", 0.0026, 0.5201, 0.5547], ["O", "2a", 0.081, 0.5256, 0.1561], ["O", "2a", 0.1324, 0.5224, 0.9465], ["O", "2a", 0.1823, 0.6073, 0.4345], ["S", "2a", 0.41, 0.0499, 0.6846], ["S", "2a", 0.4102, 0.1345, 0.1374]], "relaxed_in": "r²SCAN+rVV10", "starting_structure": "a measured one from the Crystallography Open Database"}, "values": {"sites": {"N1": {"Vzz_1e21_V_per_m2": -7.22, "asymmetry": 0.5, "Vzz_axis": "at 62° to the line to its nearest atom, an H", "isotope": "14N", "quadrupole_coupling_size_MHz": 3.57, "highest_NQR_line_MHz": 3.13}, "N2": {"Vzz_1e21_V_per_m2": -7.18, "asymmetry": 0.48, "Vzz_axis": "at 62° to the line to its nearest atom, an H", "isotope": "14N", "quadrupole_coupling_size_MHz": 3.55, "highest_NQR_line_MHz": 3.09}, "H1": {"Vzz_1e21_V_per_m2": 3.13, "asymmetry": 0.12, "isotope": "2H", "quadrupole_coupling_size_MHz": 0.216, "highest_NQR_line_MHz": 0.169}, "H2": {"Vzz_1e21_V_per_m2": 2.69, "asymmetry": 0.07, "isotope": "2H", "quadrupole_coupling_size_MHz": 0.186, "highest_NQR_line_MHz": 0.143}, "H3": {"Vzz_1e21_V_per_m2": 2.63, "asymmetry": 0.05, "isotope": "2H", "quadrupole_coupling_size_MHz": 0.182, "highest_NQR_line_MHz": 0.139}, "H4": {"Vzz_1e21_V_per_m2": 3.05, "asymmetry": 0.13, "isotope": "2H", "quadrupole_coupling_size_MHz": 0.211, "highest_NQR_line_MHz": 0.165}, "H5": {"Vzz_1e21_V_per_m2": 2.67, "asymmetry": 0.06, "isotope": "2H", "quadrupole_coupling_size_MHz": 0.184, "highest_NQR_line_MHz": 0.141}, "H6": {"Vzz_1e21_V_per_m2": 2.71, "asymmetry": 0.04, "isotope": "2H", "quadrupole_coupling_size_MHz": 0.187, "highest_NQR_line_MHz": 0.142}, "H7": {"Vzz_1e21_V_per_m2": 2.67, "asymmetry": 0.04, "isotope": "2H", "quadrupole_coupling_size_MHz": 0.184, "highest_NQR_line_MHz": 0.14}, "H8": {"Vzz_1e21_V_per_m2": 2.64, "asymmetry": 0.06, "isotope": "2H", "quadrupole_coupling_size_MHz": 0.182, "highest_NQR_line_MHz": 0.14}, "H9": {"Vzz_1e21_V_per_m2": 2.85, "asymmetry": 0.03, "isotope": "2H", "quadrupole_coupling_size_MHz": 0.197, "highest_NQR_line_MHz": 0.149}, "H10": {"Vzz_1e21_V_per_m2": 2.81, "asymmetry": 0.02, "isotope": "2H", "quadrupole_coupling_size_MHz": 0.194, "highest_NQR_line_MHz": 0.146}, "H11": {"Vzz_1e21_V_per_m2": 2.64, "asymmetry": 0.02, "isotope": "2H", "quadrupole_coupling_size_MHz": 0.182, "highest_NQR_line_MHz": 0.138}, "H12": {"Vzz_1e21_V_per_m2": 2.82, "asymmetry": 0.03, "isotope": "2H", "quadrupole_coupling_size_MHz": 0.195, "highest_NQR_line_MHz": 0.148}, "Zn": {"Vzz_1e21_V_per_m2": -2.26, "asymmetry": 0.92, "isotope": "67Zn", "quadrupole_coupling_size_MHz": 6.66, "highest_NQR_line_MHz": 1.78}, "C1": {"Vzz_1e21_V_per_m2": 3.82, "asymmetry": 0.34}, "C2": {"Vzz_1e21_V_per_m2": 3.88, "asymmetry": 0.35}, "C3": {"Vzz_1e21_V_per_m2": 2.8, "asymmetry": 0.37}, "C4": {"Vzz_1e21_V_per_m2": 2.93, "asymmetry": 0.94}, "C5": {"Vzz_1e21_V_per_m2": 2.48, "asymmetry": 0.54}, "C6": {"Vzz_1e21_V_per_m2": 2.84, "asymmetry": 0.9}, "C7": {"Vzz_1e21_V_per_m2": 2.5, "asymmetry": 0.48}, "C8": {"Vzz_1e21_V_per_m2": 2.52, "asymmetry": 0.55}, "O1": {"Vzz_1e21_V_per_m2": -11.2, "asymmetry": 0.65, "isotope": "17O", "quadrupole_coupling_size_MHz": 6.93, "highest_NQR_line_MHz": 1.94}, "O2": {"Vzz_1e21_V_per_m2": -10.1, "asymmetry": 0.94, "isotope": "17O", "quadrupole_coupling_size_MHz": 6.27, "highest_NQR_line_MHz": 1.67}, "O3": {"Vzz_1e21_V_per_m2": -13.5, "asymmetry": 0.39, "isotope": "17O", "quadrupole_coupling_size_MHz": 8.34, "highest_NQR_line_MHz": 2.43}, "O4": {"Vzz_1e21_V_per_m2": -10.4, "asymmetry": 0.95, "isotope": "17O", "quadrupole_coupling_size_MHz": 6.45, "highest_NQR_line_MHz": 1.72}, "S1": {"Vzz_1e21_V_per_m2": -26.8, "asymmetry": 0.59, "isotope": "33S", "quadrupole_coupling_size_MHz": 45.0, "highest_NQR_line_MHz": 23.8}, "S2": {"Vzz_1e21_V_per_m2": -26.4, "asymmetry": 0.59, "isotope": "33S", "quadrupole_coupling_size_MHz": 44.4, "highest_NQR_line_MHz": 23.4}}}, "ground_state": {"method": "r²SCAN+rVV10", "program": "dft", "energy_above_hull_meV_per_atom": 191, "magnetic_order": "none"}, "notes_on_the_results": {"notes": ["By Löwdin's projections, N1's p orbital along the axis of Vzz holds 1.67 electrons, and the two across it 1.22 each on average; N2's p orbital along the axis of Vzz holds 1.66 electrons, and the two across it 1.22 each on average. These counts move charge from anions to cations, so they compare only between sites with like neighbours, and to about 0.03 electron. In our tests such counts followed large changes of a gradient, but not always those of about 10%.", "Where the asymmetry is near 1, Vzz's sign and axis say little."]}, "run_times": {"this_property": ["r²SCAN+rVV10 single point with electric field gradients (58 atoms, 72 k-points): 31 s on 16 vCPUs (AMD EPYC).", "r²SCAN+rVV10 single point (58 atoms, 72 k-points): 49 s on 16 vCPUs (AMD EPYC).", "Together these used 21 vCPU-minutes."]}}